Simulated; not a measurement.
{"formula": "HfCoSb", "space_group": "F-43m", "property": "refractive index and optical absorption", "method": {"name": "r²SCAN by independent particles, moved to HSE06's gap, without excitons, local fields, phonons or spin–orbit coupling", "program": "dft", "known_error": "In our tests on 54 crystals with direct gaps over 1.2 eV, it missed the refractive index measured below the gap by 3% on average, while Abbe numbers were about a quarter too high, and absorption near the edge was often only half the measured."}, "notes": ["If p, d or f levels of Sb form a band edge, spin–orbit coupling mixes them, which can brighten a weak or forbidden transition, though not one that parity forbids.", "The onsets share the error of HSE06's gap. In our tests on eight compounds of Cr, Fe, Co or Ni without moments, HSE06's gap was always wider than the measured one, by 0.5 to 2.3 eV, about as much as it lay above plain r²SCAN's.", "The remaining notes are on the crystal's structure and ground state.", "The gap in r²SCAN is typically 20 to 30% too narrow, by our tests."], "caution": "Some of these results are doubtful; see the notes after them.", "structure": {"cell": {"a": 6.028}, "sites": [["Hf", "4a", 0, 0, 0], ["Co", "4c", 0.25, 0.25, 0.25], ["Sb", "4b", 0.5, 0.5, 0.5]], "relaxed_in": "r²SCAN", "starting_structure": "a calculated one from the Open Quantum Materials Database"}, "values": {"refractive_index_at_long_wavelengths": 3.86, "electronic_permittivity": 14.9, "refractive_index_at_589_nm": 4.69, "abbe_number": null, "onset_of_direct_absorption_at_1_per_μm_eV": 2.5, "onset_above_band_gap_eV": 1.03, "onset_of_direct_absorption_at_10_per_μm_eV": 2.56, "direct_absorption_at_589_nm_per_μm": 0, "efficiency_of_an_ideal_solar_cell_0.5_μm_thick_by_direct_absorption_percent": 6.5}, "ground_state": {"method": "r²SCAN", "program": "dft", "energy_above_hull_meV_per_atom": 0, "magnetic_order": "none"}, "notes_on_the_results": {"notes": ["Every transition is moved up by 0.44 eV, which makes the least direct gap 2.49 eV, as in HSE06. The band gap in HSE06 is 1.48 eV, and without phonons nothing is absorbed between the two.", "The transition across r²SCAN's least direct gap, at X, is forbidden or nearly so: its Kane energy 2|p|²/m is under 0.01 eV. The first transition at that point whose mean Kane energy is 1 eV or more lies 1.11 eV higher. But absorption is strong just above that gap, so the transition across the least direct gap doesn't describe the edge.", "Up to 9 eV, the mean ε₂, smoothed, has peaks of 24 at 2.8 eV, 30 at 3.8 eV and 15 at 6.0 eV.", "The index rises by 2.0141 from 656 to 486 nm, for an Abbe number of 1.8, which doesn't count, since the crystal absorbs at or near those wavelengths.", "Sunlight (AM1.5G) offers 29.8 mA/cm² above the band gap of 1.48 eV, of which a film 500 nm thick on a mirror, with no reflection at its front, absorbs 6.2 by direct transitions. With only the radiative loss of a perfect absorber with that gap, a film's efficiency would be 6.5%. With so indirect a gap a real film also absorbs with a phonon's help, as silicon does, and could be far more efficient.", "Spin–orbit coupling, which is left out, narrows the least direct gap by 0.06 eV, and may move the onsets by as much."]}, "run_times": {"this_property": ["HSE06 single point with band energies (3 atoms, 7×7×7 k-mesh, bands at 4 k-points): 12 s on 16 vCPUs (AMD EPYC).", "r²SCAN single point with independent-particle optics, 2 runs (3 atoms, 7×7×7 k-mesh): 5 s (1 k-point for the optics, 16 empty bands) and 13 s (22 empty bands) on 4 vCPUs (AMD EPYC).", "Together these used 4.4 vCPU-minutes."]}}